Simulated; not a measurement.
{"formula": "Zr2Br3Cl3", "space_group": "P-62m", "property": "band gap", "method": {"name": "HSE06, without phonons or spin–orbit coupling, but for the values that name the coupling", "program": "dft", "known_error": "In our tests on 150 semiconductors to which it gave 1 to 4 eV, HSE06 missed the measured gap by 0.3 eV on average, and was up to about 1 eV too narrow in ionic ones."}, "values": {"band_gap_eV": 1.03, "gap_type": "indirect", "valence_top_at": "L", "conduction_bottom_at": "M", "least_direct_gap_eV": 1.09, "least_direct_gap_at": "H", "band_gap_with_spin_orbit_eV": 1.02}, "structure": {"cell": {"a": 6.585, "c": 6.156}, "sites": [["Zr", "2e", 0, 0, 0.2638], ["Br", "3f", 0.3295, 0, 0], ["Cl", "3g", 0.6851, 0, 0.5]], "relaxed_in": "r²SCAN+rVV10", "starting_structure": "a calculated one from the Open Quantum Materials Database"}, "ground_state": {"method": "r²SCAN+rVV10", "program": "dft", "energy_above_hull_meV_per_atom": 11, "band_gap_eV": 0.41, "magnetic_order": "none"}, "notes_on_the_results": {"notes": ["The gap with spin–orbit coupling is HSE06's, less the 0.01 eV that the coupling takes from the gap in r²SCAN on this structure."]}, "run_times": {"this_property": ["HSE06 single point with band energies (8 atoms, 80 k-points, bands at 4 k-points): 31 s on 16 vCPUs (Intel Xeon).", "r²SCAN single point, 2 runs (8 atoms): 12 s (4×4×4 k-mesh) and 21 s (6×6×6 k-mesh) on 4 vCPUs (Intel Xeon).", "r²SCAN single point with band energies, 2 runs (8 atoms, 5×5×5 k-mesh): 18 s (bands at 10 k-points) and 21 s (bands at 68 k-points) on 4 vCPUs (Intel Xeon).", "r²SCAN+SOC single point with band energies (8 atoms, 80 k-points, with a search for the band edges over many further k-points): 13 s on 16 vCPUs (AMD EPYC).", "Together these used 17 vCPU-minutes.", "Of these, the runs added for a study of the band edges with spin–orbit coupling (methods run: r²SCAN, r²SCAN+SOC) used 8.3 vCPU-minutes.", "A calculation may also rest on runs that weren't added for it."]}}